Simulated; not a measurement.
{"formula": "IrPd5Zn6", "space_group": "Cmmm", "property": "relaxed structure and formation energy", "method": {"name": "r²SCAN", "program": "dft", "known_error": "On alloys and other crystals with few anions or none in our tests, it missed measured formation enthalpies by 0.05 eV per atom and volumes by 1.5% on average. Its competing phases and elements may have used any of our builds. Put on one zero, their energies agreed within 0.13 meV per atom in nine of ten, but about one magnetic run in fifty ended in another state."}, "notes": ["A learned potential took the relaxation's first steps, and DFT finished it. No distortion of lower symmetry was looked for, except any that an order of spins or orbitals brings, so the crystal may be unstable against one.", "The values with spin–orbit coupling rest on a further run, with no atom moved. All the others leave it out.", "The hull is built from a list of measured and predicted phases of these elements, in the same method. Most of those were relaxed by a learned potential and then loosely by DFT, which in a few left the potential's cell as it was.", "In our tests the cohesive energies of 22 transition metals missed by 0.4 eV per atom on average, and a compound carries its elements' errors in proportion.", "The states at the Fermi level are averaged over about 0.1 eV.", "A label such as Pd1 counts that element's sites, in the structure's order.", "The formation energy is relative to fcc Ir, fcc Pd (ferromagnetic in r²SCAN, unlike the real metal; the moments lower that metal by about 10 meV per Pd atom) and hcp Zn.", "Our list of phases has no other structure of this formula, so none was compared."], "structure": {"cell": {"a": 4.296, "b": 12.892, "c": 5.988}, "sites": [["Ir", "2a", 0, 0, 0], ["Pd", "2d", 0, 0, 0.5], ["Pd", "4i", 0, 0.3321, 0], ["Pd", "4j", 0, 0.3308, 0.5], ["Zn", "4l", 0, 0.5, 0.2471], ["Zn", "8n", 0, 0.1646, 0.2483]], "relaxed_in": "r²SCAN", "before_relaxation": {"source": "a calculated one from the Alexandria database", "space_group": "Cmmm", "cell": {"a": 4.262, "b": 12.8, "c": 6.306}, "sites": [["Ir", "2a", 0, 0, 0], ["Pd", "2d", 0, 0, 0.5], ["Pd", "4i", 0, 0.3323, 0], ["Pd", "4j", 0, 0.3311, 0.5], ["Zn", "4l", 0, 0.5, 0.2474], ["Zn", "8n", 0, 0.1646, 0.2482]]}}, "values": {"formation_energy_eV_per_atom": -0.545, "energy_above_hull_meV_per_atom": 1, "cohesive_energy_eV_per_atom": 3.58, "band_gap_eV": 0.0, "states_at_fermi_level_per_eV_per_atom": 0.28, "unenhanced_sommerfeld_coefficient_mJ_per_K2_per_mol_of_atoms": 0.65, "density_g_per_cm3": 11.18, "volume_Å3_per_atom": 13.82, "magnetic_order": "none", "formation_energy_with_spin_orbit_eV_per_atom": -0.539, "band_gap_with_spin_orbit_eV": 0.0, "states_at_fermi_level_with_spin_orbit_per_eV_per_atom": 0.28, "dimensions_of_bonding": 3, "is_polar": false, "nearest_neighbours_Å": {"Ir–Zn": 2.59, "Pd–Zn": 2.6}, "neighbours": {"Ir": "8 Zn (4 at 2.59 and 4 at 2.61 Å) and 6 Pd (2 at 2.99 and 4 at 3.05 Å)", "Pd1": "8 Zn (4 at 2.60 and 4 at 2.63 Å), 2 Ir at 2.99 Å and 4 Pd at 3.06 Å", "Pd2": "8 Zn (4 at 2.61 and 4 at 2.62 Å), 4 Pd (2 at 2.99 and 2 at 3.02 Å) and 2 Ir at 3.05 Å", "Pd3": "8 Zn (6 at 2.62 and 2 at 2.66 Å) and 6 Pd (4 at 2.99 and 2 at 3.06 Å)", "Zn1": "2 Ir at 2.61 Å, 6 Pd (2 at 2.62, 2 at 2.63 and 2 at 2.66 Å) and 6 Zn (1 at 2.96, 4 at 3.02 and 1 at 3.03 Å)", "Zn2": "1 Ir at 2.59 Å, 7 Pd (1 at 2.60, 2 at 2.61 and 4 at 2.62 Å) and 6 Zn at 2.97 to 3.08 Å"}, "lowest_mixture_of_other_formulas": [{"formula": "PdZn", "space_group": "P4/mmm", "share_of_atoms": 0.5, "formation_energy_eV_per_atom": -0.596, "structure_is_from": "the Materials Project"}, {"formula": "IrPd2Zn3", "space_group": "Cmmm", "share_of_atoms": 0.5, "formation_energy_eV_per_atom": -0.497, "structure_is_from": "our own calculations"}], "energy_above_that_mixture_meV_per_atom": 1}, "notes_on_the_results": {"notes": ["The relaxed crystal is itself among the listed phases, one from Alexandria.", "No lower state came from starting with parallel or opposed spins."]}, "run_times": {"relaxation_and_ground_state": ["The learned potential PET-MAD, first guess at the structure, which DFT may not use (12 atoms): 16 s on 4 vCPUs (AMD EPYC).", "r²SCAN single point, 6 runs (12 atoms): from 9 s (192 k-points, light settings) to 22 s (192 k-points, spin-polarised, light settings) on 4 vCPUs (AMD EPYC), summing to 1.8 min.", "r²SCAN single point, 4 runs (24 atoms, 96 k-points, spin-polarised, light settings): 12 to 15 s each on 16 vCPUs (AMD EPYC), summing to 54 s.", "r²SCAN relaxation (12 atoms, 216 k-points, 5 steps): 12 s on 16 vCPUs (AMD EPYC).", "r²SCAN single point with band energies (12 atoms, 270 k-points, bands at 238 k-points): 16 s on 16 vCPUs (AMD EPYC).", "r²SCAN single point with density of states (12 atoms, 144 k-points, 1,152-point k-mesh for the density of states): 10 s on 16 vCPUs (AMD EPYC).", "r²SCAN+SOC single point with density of states (12 atoms, 144 k-points, 1,152-point k-mesh for the density of states): 43 s on 16 vCPUs (AMD EPYC).", "Together these used 44 vCPU-minutes."]}}